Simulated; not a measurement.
{"formula": "FeOF", "space_group": "Pmn2_1", "property": "dielectric response", "method": {"name": "r²SCAN+U (U = 2.5 eV on Fe) finite displacements for the vibrations and the Born charges, by forces and Berry phases, and HSE06 perturbation theory for the electronic permittivity, at 0 K, in its magnetic order", "program": "dft", "known_error": "In our tests of this method on magnetic insulators in which HSE06 gave a value, most of them with a U, the electronic permittivity was typically 5% from the measured one (12 crystals, whose mean errors reached 10%), and the static one typically 7% (15, many measured at room temperature, whose mean errors reached 21%)."}, "notes": ["Perturbation theory here doesn't take r²SCAN with spin, so the electronic permittivity is HSE06's, on the same structure.", "The indices and the reflectance, at normal incidence, hold well below the gap and above the vibrations, and the polarisability is by Clausius and Mossotti's relation. A single permittivity is a mean over directions, and the single index and the reflectance follow from the mean electronic permittivity. The principal indices are listed lowest first, and the birefringence is their spread.", "Tensors have x along a and y in the plane of a and b, and a Born tensor is that of the atom at its site's listed position, with a row for each direction of the field.", "The listed frequencies are harmonic, at Γ and transverse, with each degenerate set given once. Stability away from Γ wasn't calculated.", "The static permittivity is for a cell that keeps its shape, so it leaves out any part from a piezoelectric strain.", "The remaining notes are on the crystal's structure and ground state.", "A non-collinear magnetic order, of which none was calculated, may be lower.", "In our tests on oxides, the gap in r²SCAN with a U missed measured ones by 0.5 eV on average, and was about as often too wide as too narrow.", "r²SCAN+U can choose the wrong magnetic order, or give one to a crystal that really has none."], "structure": {"cell": {"a": 3.044, "b": 4.641, "c": 4.695}, "sites": [["Fe", "2a", 0, 0.2078, 0], ["O", "2a", 0, 0.9474, 0.3061], ["F", "2a", 0, 0.5494, 0.7]], "relaxed_in": "r²SCAN+U (U = 2.5 eV on Fe)", "starting_structure": "a calculated one from the Materials Project"}, "values": {"static_permittivity": 14.0, "electronic_permittivity": 4.19, "ionic_permittivity": 9.8, "refractive_index": 2.05, "principal_refractive_indices": [1.843, 2.138, 2.143], "birefringence": 0.3, "reflectance_below_the_gap": 0.118, "electronic_polarisability_Å3_per_formula_unit": 4.08, "static_permittivity_tensor": [[16.9, 0, 0], [0, 10.6, 0], [0, 0, 14.5]], "electronic_permittivity_tensor": [[4.57, 0, 0], [0, 3.4, 0], [0, 0, 4.59]], "born_charges_e": [{"site": "Fe", "mean": 3.69, "tensor": [[4.25, 0, 0], [0, 3.06, -0.36], [0, -0.55, 3.76]]}, {"site": "O", "mean": -2.21, "tensor": [[-2.79, 0, 0], [0, -1.4, 0.57], [0, 1.08, -2.44]]}, {"site": "F", "mean": -1.48, "tensor": [[-1.46, 0, 0], [0, -1.66, 0.78], [0, 0.65, -1.32]]}], "infrared_active_frequencies_cm-1": [104, 216, 229, 234, 308, 323, 347, 374, 414, 462, 599, 734], "permittivity_that_each_adds": [0.05, 2.51, 2.34, 1.11, 0.13, 0.99, 0.01, 0.06, 0.22, 1.59, 0.72, 0.07], "other_optical_frequencies_cm-1": [162, 247, 512], "highest_polar_longitudinal_frequency_cm-1": 771}, "ground_state": {"method": "r²SCAN+U", "program": "dft", "energy_above_hull_meV_per_atom": 7, "magnetic_order": "antiferromagnetic"}, "notes_on_the_results": {"notes": ["Of the 9.80 that the ions add to the mean permittivity, 2.51 comes from the vibration at 216 cm⁻¹ (kinetic energy 78% F and 21% Fe), 2.34 from that at 229 cm⁻¹ (44% O, 30% F and 27% Fe) and 1.59 from that at 462 cm⁻¹ (81% O and 17% Fe). The polar vibrations' mean frequency, weighted by what each adds and taken over inverse squares, is 263 cm⁻¹.", "The lowest optical vibration's kinetic energy is 62% F and 37% O, and the highest one's 91% O.", "For comparison, the crystal was relaxed again and calculated wholly in PBEsol, with a U of 3.5 eV on Fe. Its volume there is 0.2% smaller. Its gap on the k-mesh is then 2.20 eV. That gives a mean electronic permittivity of 5.57 and a static one of 16.6, with the lowest vibration at 100 cm⁻¹. That relaxation, and any run in PBEsol with phonons or Berry phases, count in this record's times, but not in its values."]}, "run_times": {"this_property": ["r²SCAN+U finite-difference Γ-point phonons with their ground state (6 atoms, 192 k-points, spin-polarised): 54 s on 16 vCPUs (AMD EPYC).", "r²SCAN+U single point with Berry-phase polarisation, 7 runs (6 atoms, 420 k-points, spin-polarised): 19 to 24 s each on 4 vCPUs (AMD EPYC), summing to 2.5 min.", "r²SCAN+U single point with Berry-phase polarisation, 6 runs (6 atoms, 420 k-points, spin-polarised): 9 to 14 s each on 16 vCPUs, summing to 72 s.", "HSE06 single point (6 atoms, 72 k-points, spin-polarised): 16 s on 16 vCPUs (AMD EPYC).", "HSE06 DFPT permittivity and Born charges with their ground state (6 atoms, 72 k-points, further k-points of its own for the field's response, spin-polarised): 1.9 min on 16 vCPUs (AMD EPYC).", "PBEsol+U single point, 2 runs (6 atoms, spin-polarised): 9 s (128 k-points) and 15 s (540 k-points) on 4 vCPUs (AMD EPYC).", "PBEsol+U relaxation (6 atoms, 128 k-points, spin-polarised, 5 steps): 12 s on 4 vCPUs (AMD EPYC).", "PBEsol+U single point with band energies, 3 runs (6 atoms, 540 k-points, spin-polarised): from 18 s (bands at 86 k-points) to 23 s (bands at 255 k-points) on 4 vCPUs (AMD EPYC), summing to 61 s.", "PBEsol+U DFPT Γ-point phonons, permittivity and Born charges with their ground state (6 atoms, 192 k-points, further k-points of its own for the field's response, spin-polarised): 29 s on 16 vCPUs (AMD EPYC).", "Together these used 93 vCPU-minutes."]}}